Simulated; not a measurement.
{"formula": "RuIr6Cu", "space_group": "P4/mmm", "property": "optical response and colour of a metal", "method": {"name": "r²SCAN", "program": "dft", "known_error": "In our tests on 21 metals, its reflectance near 633 nm missed the measured one by 4 percentage points in the median, but by 19 to 28 in copper, TiN and AuAl₂, and in an earlier test by 38 in VN."}, "notes": ["The spectrum is that of independent particles, without local fields or spin–orbit coupling. The free electrons' damping isn't calculated, but taken as 0.1 eV. The transitions between bands are smeared by 0.1 eV, and their lifetimes, which would smooth peaks and dips, are left out.", "A reflectance is a flat surface's at normal incidence, and the colour is that of its mirror reflection in daylight. They and ε are means over polarisations. The film is free-standing and has that mean ε, and the sunlight is AM1.5G. The sphere is far smaller than the wavelength, and a value for a range is a mean over photon energy.", "The lowest plasmon is taken as the first energy at which ε₁ rises through zero with an ε₂ under 2, or under 5 if that zero is sharp."], "values": {"unscreened_plasma_energy_of_free_electrons_eV": 5.82, "least_unscreened_plasma_energy_over_polarisations_eV": 4.79, "polarisation_of_plasmon_and_onset": "across c", "lowest_plasmon_eV": null, "interband_onset_eV": null, "reflectance_percent": {"450 nm": 75, "550 nm": 76, "633 nm": 78, "650 nm": 79}, "permittivity_at_633_nm": {"ε1": -31, "ε2": 39}, "interband_ε2": {"0.5 eV": 181, "0.75 eV": 105, "1 eV": 100, "1.25 eV": 100, "1.5 eV": 69, "2 eV": 38, "3 eV": 17, "5 eV": 6.8}, "plasmonic_quality_−ε1/ε2_at_633_nm": 0.77, "colour_CIELAB": {"L*": 90, "a*": 1, "b*": 1, "C*": 2}, "sunlight_absorbed_by_an_opaque_piece_percent": 22, "daylight_through_a_10_nm_film_percent": 9, "width_of_hyperbolic_range_eV": 0.0, "absorption_of_a_small_sphere_in_water_um2_per_um3": {"400 to 700 nm": 7.0, "700 to 1350 nm": 1.5}, "mean_interband_ε2_from_800_to_2500_nm": 105}, "structure": {"cell": {"a": 3.817, "c": 7.615}, "sites": [["Ru", "1a", 0, 0, 0], ["Ir", "1c", 0.5, 0.5, 0], ["Ir", "1d", 0.5, 0.5, 0.5], ["Ir", "4i", 0, 0.5, 0.2479], ["Cu", "1b", 0, 0, 0.5]], "relaxed_in": "r²SCAN", "starting_structure": "a calculated one from the Alexandria database"}, "ground_state": {"method": "r²SCAN", "program": "dft", "energy_above_hull_meV_per_atom": 70, "magnetic_order": "none"}, "notes_on_the_results": {"notes": ["The free electrons' plasma energy is 5.82 eV (6.3 across c and 4.8 along c). The plasmon is given for light polarised across c, where the crystal conducts best. That polarisation's ε₁ first rises through zero at 7.94 eV, but with an ε₂ of 3.4 that is too damped to count as a plasmon. With such a loss a zero counts only if its width is under a fifth of its energy, and this one's width is 4.59 eV. That polarisation has no plasmon up to 24 eV.", "For light polarised across c, the ε₂ of the transitions between bands is already over 1 at 0.3 eV, the lowest energy that is looked at, so no onset is given.", "The absorption of a small sphere of it in water has no strong, clear peak between 0.5 and 5 eV, but rises to 50 μm² per μm³ by 5 eV. The sphere's plasmon needs ε₁ near −3.5 and a small ε₂.", "From 0.85 eV to 1.17 eV, ε₁ is negative for one polarisation and positive for another. But to count as hyperbolic it has to be larger in size than ε₂ in both, and no such range is 0.05 eV wide. Within that stretch it comes nearest at 1.04 eV, where ε is −36 + 100i across c and 22 + 112i along c."]}, "run_times": {"this_property": ["r²SCAN single point with independent-particle optics (8 atoms, 512 k-points, 141 bands, k·p interpolation between the k-points): 89 s on 4 vCPUs (Intel Xeon)."]}}